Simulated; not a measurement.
{"material": "amorphous Zr₆₇Cu₃₃", "nominal_atomic_percent": {"Cu": 33.0, "Zr": 67.0}, "how_its_cells_were_made": "The learned potential PET-MAD-S 1.6 cooled 6 melts of about 100 atoms (starting temperature 1700 to 1900 K) at 14 to 15 K/ps, with its pressure corrected to DFT's, to 45% of their starting temperature, and then to 300 K in a few ps. VASP, in r²SCAN at one k-point, without spin, then relaxed each glass's atoms and volume at 0 K. So fast a quench leaves more disorder than a real glass has, and the composition may really crystallise or unmix.", "cell": "Number 2 of 6. One cell's values scatter about the glass's.", "atoms_in_the_cell": {"Cu": 34, "Zr": 69}, "structure": {"method": "A learned potential's quench, relaxed in r²SCAN by VASP.", "cubic_cell_side_angstrom": 12.582, "positions_angstrom": {"Cu": [[11.58, 2.18, 11.67], [11.19, 7.18, 7.36], [9.43, 10.68, 5.25], [9.3, 8.45, 6.28], [11.67, 4.98, 11.5], [11.27, 8.12, 11.29], [9.42, 6.06, 2.3], [0.76, 11.31, 11.54], [8.2, 2.76, 6.21], [1.5, 5.74, 12.19], [11.35, 12.5, 5.66], [11.43, 4.36, 2.84], [6.63, 2.77, 4.35], [4.02, 9.31, 11.79], [7.46, 9.53, 4.42], [2.72, 5.55, 8.34], [5.8, 11.18, 4.83], [7.96, 6.0, 9.57], [10.18, 1.93, 4.62], [7.78, 2.33, 12.07], [10.51, 6.37, 9.62], [10.95, 2.07, 2.12], [6.21, 10.03, 0.28], [11.62, 4.72, 8.17], [3.49, 5.85, 5.95], [7.27, 7.52, 7.5], [4.32, 3.57, 7.7], [7.03, 12.53, 12.57], [4.89, 11.86, 1.42], [5.43, 12.03, 8.72], [0.39, 1.51, 7.05], [3.46, 11.31, 3.71], [0.15, 8.21, 3.34], [7.67, 0.51, 7.89]], "Zr": [[4.94, 7.22, 0.58], [10.76, 10.78, 10.81], [2.54, 8.38, 7.89], [2.5, 10.72, 1.11], [0.65, 3.34, 9.78], [10.46, 12.07, 3.12], [11.03, 6.61, 4.49], [11.8, 6.54, 1.09], [6.11, 4.82, 5.91], [8.07, 0.31, 5.12], [0.13, 0.26, 1.05], [1.4, 8.73, 11.45], [2.45, 10.95, 9.48], [6.58, 4.44, 2.12], [4.05, 10.93, 6.7], [4.62, 11.83, 11.34], [5.15, 9.19, 9.06], [5.28, 0.78, 3.51], [7.57, 11.11, 10.22], [7.25, 10.38, 7.07], [2.28, 1.3, 11.57], [9.81, 0.34, 0.17], [0.76, 11.34, 3.65], [2.41, 8.86, 4.65], [9.19, 8.62, 9.08], [5.23, 1.98, 0.59], [0.58, 6.38, 9.7], [7.66, 6.98, 4.68], [5.39, 5.99, 8.55], [9.83, 8.97, 3.11], [3.85, 3.44, 4.03], [8.15, 1.7, 2.32], [8.95, 4.19, 4.1], [3.56, 3.87, 10.42], [1.88, 3.59, 6.68], [12.33, 9.29, 8.79], [5.45, 1.42, 6.6], [7.43, 7.59, 1.81], [2.12, 7.61, 1.62], [5.11, 8.19, 5.97], [2.9, 1.23, 8.63], [7.11, 3.34, 8.47], [6.42, 4.68, 11.54], [2.77, 0.87, 5.35], [3.63, 4.57, 1.05], [9.12, 0.98, 10.0], [9.15, 6.52, 11.98], [9.08, 5.48, 7.17], [5.06, 9.39, 2.88], [3.63, 6.79, 10.73], [2.6, 1.25, 2.2], [11.77, 9.4, 5.67], [1.36, 5.25, 3.52], [11.69, 4.16, 5.67], [12.35, 0.42, 9.58], [12.08, 9.8, 1.2], [5.67, 1.69, 10.24], [6.79, 8.09, 11.04], [0.26, 1.94, 4.1], [9.66, 3.85, 10.17], [10.11, 11.39, 7.89], [4.46, 6.46, 3.47], [0.92, 6.56, 6.32], [0.65, 3.43, 0.74], [9.06, 9.68, 0.2], [9.65, 3.83, 0.69], [0.97, 11.42, 6.85], [7.57, 11.34, 2.37], [10.42, 2.06, 7.48]]}}, "density": {"method": "The volume that VASP's r²SCAN gave after the learned potential's quench.", "known_error": "Against 31 measured amorphous metals it was 3% high on average, and its root-mean-square error in a change was 9%.", "g_per_cm3": 7.05}, "resistivity": {"method": "Calculated by the Kubo–Greenwood formula, in r²SCAN without spin, by our plane-wave PAW DFT code, at 500 eV on a shifted 3×3×3 mesh. The formula's delta function is broadened to a half-width of 0.1 eV at 1/e of its height. The conductivity is averaged over the axes. The structure is VASP's relaxed one, with no thermal motion, so the temperature enters only by the Fermi function. Spin–orbit coupling, localisation beyond the cell, and a real sample's impurities, voids and surfaces are left out.", "known_error": "It narrowly missed our bar on 93 measured amorphous metals with under 40% of Mn, Fe and Co. It was about 10% low on average, and the root-mean-square error of the logarithm was 26% (32% among films), against 53% for one constant. By a split made afterwards, the 71 that are based on transition metals give 21% against 28%, with 83% of clearly different pairs in the right order, where our bar is 85%. All ten that measure over 300 µΩ cm came out at 0.4 to 0.7 of that. Only one of the 93 held nitrogen, and none was a boride or phosphide of an early transition metal.", "at_300_k_microohm_cm": 158.0, "at_other_broadenings_microohm_cm": {"0.05 eV": 165.0, "0.2 eV": 156.0, "0.4 eV": 153.0}, "notes_on_the_results": {"cautions": ["Among the checked alloys that were calculated at 100 to 200 µΩ cm, one constant did as well as this method (22%), so a small difference from another such alloy may not be real."]}}, "density_of_states": {"method": "Our sums over the same levels, in r²SCAN without spin, by our plane-wave PAW DFT code, each broadened by exp(−x²/s²) with s = 0.15 eV, and counting both spins.", "known_error": "It wasn't checked against measurements. A measured Sommerfeld coefficient is larger than the bare one, by the electrons' coupling to vibrations and spins.", "at_the_fermi_level_per_ev_and_atom": 0.95}, "run_times": ["r²SCAN ground state and Kubo–Greenwood sums in our DFT code (103 atoms): 388 s on 16 vCPUs (AMD EPYC)."]}